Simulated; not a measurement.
{"formula": "Cu4Zr7S16", "space_group": "R3m", "property": "point defect", "of": {"defect": "F on S's site", "site": ["S", "9b", 0.1678, 0.8322, 0.2642]}, "method": {"name": "r²SCAN supercell at one k-point, searched from several starting structures in PBEsol, corrected for its size, and set against HSE06's band edges", "program": "VASP 6.6.1, with our DFT code for the band edges and the permittivity, and pydefect 0.10.1 for the correction"}, "notes": ["Only the nearest neighbours are listed, so longer bonds may be left out.", "The remaining notes are on the crystal's structure and ground state.", "r²SCAN puts Cu's and Ag's filled d levels too high, so such a compound's gap is typically 0.6 to 1.1 eV too narrow, and can close."], "caution": "Some of these results are doubtful; see the notes after them.", "values": {"host_band_gap_eV": 1.09, "stable_charges": [1, 0], "transition_levels": [{"charges": "+1/0", "above_valence_band_eV": 1.08, "below_conduction_band_eV": 0.01, "kind": "shallow donor"}], "formation_energy_with_fermi_level_at_valence_band_top_eV": {"+1": -0.48, "0": 0.6}, "formation_energy_with_fermi_level_in_mid_gap_eV": 0.07, "growth_for_these_energies": {"favours_the_defect": "most", "chemical_potentials_from_elements_at_0_K_eV": {"F": -4.12, "S": -0.83}, "in_equilibrium_with": ["elemental Cu", "solid ZrF₄ from the Materials Project", "solid CuZr₂S₄ from the Materials Project"]}}, "structure": {"cell": {"a": 7.424, "c": 35.788}, "sites": [["Cu", "3a", 0, 0, 0], ["Cu", "3a", 0, 0, 0.119], ["Cu", "3a", 0, 0, 0.2866], ["Cu", "3a", 0, 0, 0.6202], ["Zr", "3a", 0, 0, 0.8099], ["Zr", "9b", 0.1616, 0.8384, 0.3891], ["Zr", "9b", 0.1676, 0.8324, 0.8931], ["S", "3a", 0, 0, 0.1845], ["S", "3a", 0, 0, 0.4304], ["S", "3a", 0, 0, 0.6838], ["S", "3a", 0, 0, 0.9341], ["S", "9b", 0.1612, 0.8388, 0.7658], ["S", "9b", 0.1678, 0.8322, 0.2642], ["S", "9b", 0.1694, 0.8306, 0.0176], ["S", "9b", 0.1743, 0.8257, 0.5178]], "relaxed_in": "r²SCAN", "starting_structure": "a guess, made by putting other elements into another crystal's structure, and relaxing or resizing it with learned potentials"}, "ground_state": {"method": "r²SCAN", "program": "our DFT code", "energy_above_hull_meV_per_atom": 0, "magnetic_order": "none"}, "notes_on_the_results": {"notes": ["Charges from +1 to −1 were calculated, in a supercell of 81 atoms whose images lie 12.7 Å apart. There, at one mean-value k-point, away from Γ, VASP relaxed twelve defect structures with PBEsol, and then, with r²SCAN, the best at each charge that the defect held. A relaxation stops, often at its first step in the second functional, once it is predicted to gain under 4 meV more in the first or 8 meV in the second, and that gain is counted. One that runs out of steps may have up to 50 meV left. The size correction (after Kumagai and Oba) uses a static permittivity of 18 to 30 by axis, from our DFT code's perturbation theory with r²SCAN. That functional gives this crystal a direct gap of only 0.46 eV, so the permittivity is a rough one, from a coarse k-mesh that avoids the points of high symmetry. Of three sites it is on the one that is lowest at a charge of +1, by 0.01 and 0.50 eV in PBEsol. Its other charges were started only there, and on another site its levels may differ. Of the eight sites that S has, only three were calculated.", "Aligned by the mean electrostatic potential, HSE06's valence-band top lies 0.50 eV below r²SCAN's, and its conduction-band bottom 0.13 eV above r²SCAN's, whose gap is 0.46 eV with the supercell's settings. Unless it is said below, a deep level stays put while those edges move, so its depth changes by that edge's shift.", "The level (+1/0) is shallow: no deeper state of its electron was found by a search that began in PBEsol, and a hydrogen-like model with a calculated band mass of 0.37 free-electron masses binds it by under 0.01 eV.", "At a charge of +1, it has 2 Zr at 2.16 Å, where S had 2 Cu at 2.29 Å and 2 Zr at 2.53 Å (of which 2 Cu are now 3.37 to 3.49 Å away), and lies 0.6 Å off the site, and one Cu atom has moved 1.2 Å away from the defect's site.", "At a charge of −1 the extra electrons spread widely from each of the search's usual starting structures that settled in PBEsol, whose conduction band lies too low. So four distorted starting structures were relaxed again at a k-point where that band lies 0.13 eV higher. None gave a settled structure with those electrons localised in the gap. A DX centre isn't ruled out.", "F₂ is taken as no richer than at 1000 K and 1 bar, and all else is at 0 K. With the Fermi level less than 0.48 eV above the valence-band top its energy is below zero, so it would form until it had pushed the Fermi level back."], "on_the_method": {"known_error": "Twenty donors' levels were 0.15 eV from measured ones on average, but the seven deeper than 0.1 eV were 0.4 off and the worst 1.4; formation energies were 0.5 eV off for Schottky and Frenkel pairs, nearly all in halides, and a like calculation of neutral oxygen vacancies was 0.8 eV off."}}, "run_times": {"this_property": ["Our DFT code, r²SCAN single point (27 atoms, 25 k-points): 12 s on 4 vCPUs (AMD EPYC).", "Our DFT code, HSE06 single point (27 atoms, 32 k-points): 97 s on 32 vCPUs (Intel Xeon).", "Our DFT code, r²SCAN single point with band energies (27 atoms, 32 k-points, bands at 4 k-points): 12 s on 4 vCPUs (AMD EPYC).", "Our DFT code, r²SCAN DFPT permittivity and Born charges with their ground state (27 atoms, 25 k-points): 15 min on 16 vCPUs (AMD EPYC).", "Our DFT code, r²SCAN DFPT Γ-point phonons with their ground state (27 atoms, 25 k-points): 4.1 h on 16 vCPUs (Intel Xeon).", "pydefect, finite-size charge corrections, 11 runs: 2 to 4 s each on 4 vCPUs (AMD EPYC), summing to 31 s.", "Its runs, timed or not, include those on the perfect crystal, and any on an element, but not those behind its hull of competing phases."]}}